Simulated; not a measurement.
{"formula": "ScGa3", "space_group": "P6_3/mmc", "property": "electric field gradients and quadrupole couplings", "method": {"name": "r²SCAN", "program": "dft", "known_error": "In our tests on 74 crystals, 83 quadrupole couplings of various elements lay typically 10% from the measured ones, and within 25% four times in five, though small ones can be far off."}, "notes": ["The gradients are for atoms at rest. Vzz is the tensor's principal value of largest size. A coupling is the size of eQVzz/h, for the isotope's tabulated quadrupole moment Q (Stone, IAEA, INDC(NDS)-0833, 2021)."], "caution": "Some of these results are doubtful; see the notes after them.", "values": {"sites": {"Sc": {"Vzz_1e21_V_per_m2": 0.24, "asymmetry": 0.0, "isotope": "45Sc", "quadrupole_coupling_size_MHz": 1.3, "highest_NQR_line_MHz": 0.279}, "Ga": {"Vzz_1e21_V_per_m2": -0.63, "asymmetry": 0.47, "Vzz_axis": "at right angles to c (towards a neighbouring Sc)", "isotope": "69Ga", "quadrupole_coupling_size_MHz": 2.59, "highest_NQR_line_MHz": 1.34}}}, "structure": {"cell": {"a": 5.956, "c": 4.463}, "sites": [["Sc", "2c", "1/3", "2/3", 0.25], ["Ga", "6h", 0.8462, 0.6924, 0.25]], "relaxed_in": "r²SCAN", "starting_structure": "a calculated one from the Alexandria database"}, "ground_state": {"method": "r²SCAN", "program": "dft", "energy_above_hull_meV_per_atom": 48, "magnetic_order": "none"}, "notes_on_the_results": {"notes": ["At Ga, a coarser mesh of k-points changes the gradient by 8%.", "By Löwdin's projections, Ga's p orbital along the axis of Vzz holds 0.74 electrons, and the two across it 0.71 each on average. These counts move charge from anions to cations, so they compare only between sites with like neighbours, and to about 0.03 electron. In our tests an imbalance of under 0.2 electron followed the gradient poorly.", "At Sc, a coarser mesh of k-points may change the gradient by up to a quarter, or by 0.04 × 10²¹ V/m² where it is small.", "The remaining notes are on the crystal's structure and ground state.", "The crystal lies 48 meV per atom above another structure of this formula, a measured one (COD 1523115) in space group Pm-3m."]}, "run_times": {"this_property": ["r²SCAN single point with electric field gradients (8 atoms, 3,528 k-points): 8 s on 16 vCPUs (AMD EPYC).", "r²SCAN single point with electric field gradients (8 atoms, 1,694 k-points): 13 s on 4 vCPUs (Intel Xeon).", "r²SCAN single point (8 atoms, 891 k-points): 9 s on 4 vCPUs (AMD EPYC).", "Together these used 3.6 vCPU-minutes."]}}